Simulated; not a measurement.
{"formula": "Ag2MgScF7", "space_group": "Imm2", "property": "Pockels effect", "method": {"name": "r²SCAN perturbation theory for χ⁽²⁾, the Raman tensors, the Born charges and the vibrations at Γ, in a clamped cell at 0 K and at low optical frequency", "program": "The DFT code, with our own scripts for combining those by Veithen, Gonze and Ghosez's formula", "known_error": "The error of these figures isn't known, since our tests against measurement counted no such run."}, "notes": ["The remaining notes are on the crystal's structure and ground state.", "r²SCAN puts Cu's and Ag's filled d levels too high, so such a compound's gap is typically 1 to 2 eV too narrow, and can close."], "caution": "Some of these results are doubtful; see the notes after them.", "structure": {"cell": {"a": 7.408, "b": 10.487, "c": 7.779}, "sites": [["Ag", "4c", 0.2431, 0, 0], ["Ag", "4d", 0, 0.2632, 0.2132], ["Mg", "4c", 0.2483, 0, 0.4644], ["Sc", "4d", 0, 0.2482, 0.7166], ["F", "2a", 0, 0, 0.3841], ["F", "2b", 0, 0.5, 0.0402], ["F", "4d", 0, 0.1535, 0.9452], ["F", "4d", 0, 0.349, 0.4921], ["F", "8e", 0.1983, 0.1325, 0.6393], ["F", "8e", 0.1995, 0.3674, 0.7884]], "relaxed_in": "r²SCAN", "starting_structure": "a calculated one from the Materials Cloud three-dimensional crystals database, as copied in the data set Massive Atomic Diversity"}, "values": {"largest_r_pm_per_V": null, "largest_n3r_pm_per_V": null, "largest_n3r_over_the_permittivity_along_the_field_pm_per_V": null}, "ground_state": {"method": "r²SCAN", "program": "dft", "energy_above_hull_meV_per_atom": 8, "magnetic_order": "none"}, "notes_on_the_results": {"notes": ["This run failed a check, so its figures are only in these notes, as calculated, and aren't given as values. A polar vibration, at 19 cm⁻¹, is too near zero to tell whether the crystal would distort, since for such a vibration a real frequency under 20 cm⁻¹ can't be told from an imaginary one. That vibration's kinetic energy is 83% Ag and 12% F. The polar vibrations' springs are so weak, above all that of the one at 19 cm⁻¹, that an error of 0.06 eV/Å² in the force constants could change the result by more than a quarter.", "The electrons' response keeps r²SCAN's own gap, which is about 2.5 eV on its k-mesh, though a mesh can miss the band edges. The cell is clamped, as above its acoustic resonances, so the part that a piezoelectric strain adds is left out.", "r in pm/V, with its electrons' and its ions' parts in brackets, and x, y and z along a, b and c: r₄₂ = +2.20 (−0.11, +2.31), r₂₃ = +0.78 (−0.11, +0.88), r₁₃ = +0.77 (−0.05, +0.83), r₃₃ = −0.15 (−0.11, −0.04), r₅₁ = +0.04 (−0.06, +0.10), and symmetry gives the rest.", "The largest coefficient for any polarisation of the light and direction of the field is 2.23 pm/V, for light polarised at θ = 46° from z and φ = 90° from x, and a field at θ = 82° from z and φ = 90° from x. The clamped permittivity along that field is 25.2.", "Of that coefficient, taken as positive, the electrons give −0.12 pm/V and the ions +2.35. The ions' largest parts come from the vibrations at 19 cm⁻¹ (+2.03 pm/V, with its kinetic energy 83% on Ag and 12% on F) and 71 cm⁻¹ (+0.38 pm/V, with 46% on Ag and 40% on F). With the force constants stiffer by an assumed error of 0.06 eV/Å², the largest r would be about 1.37 pm/V. With them as much softer, it could change far more.", "The electrons' refractive index n at low frequency is 1.587 for light polarised along a, 1.575 along b and 1.570 along c. A field E changes the refractive index n by −n³rE/2.", "The product n³r reaches 8.66 pm/V, for about the same light and field as r.", "The ratio of n³r to the clamped permittivity along the field reaches 0.39 pm/V, for light polarised at θ = 49° from z and φ = 89° from x, and a field at θ = 65° from z and φ = 43° from x. There n is 1.573, the clamped permittivity is 15.2, and r is 1.51 pm/V, of which the electrons give −0.11 pm/V and the ions +1.62. The ions' largest parts come from the vibrations at 19 cm⁻¹ (+1.25 pm/V, with its kinetic energy 83% on Ag and 12% on F) and 71 cm⁻¹ (+0.23 pm/V, with 46% on Ag and 40% on F). With the force constants stiffer by an assumed error of 0.06 eV/Å², the r in the largest n³r over the permittivity would be about 0.95 pm/V. With them as much softer, it could change far more."]}, "run_times": {"this_property": ["r²SCAN DFPT Raman tensors and χ⁽²⁾ with their ground state (22 atoms, 3×3×3 k-mesh, further k-points of its own for the field's response): 2.8 min on 16 vCPUs (AMD EPYC).", "r²SCAN DFPT Γ-point phonons, permittivity and Born charges with their ground state (22 atoms, 48 k-points, further k-points of its own for the field's response): 93 s on 16 vCPUs (AMD EPYC).", "Together these used 69 vCPU-minutes."]}}